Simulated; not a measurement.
{"material": "amorphous Si₅₀Li₂₅Sr₂₅ oxide", "nominal_atomic_percent": {"Li": 10.53, "O": 57.89, "Si": 21.05, "Sr": 10.53}, "how_its_cells_were_made": "The learned potential PET-MAD-S 1.6 cooled 6 melts of about 100 atoms (starting temperature 4000 to 4500 K) at 110 to 120 K/ps, with its pressure corrected to DFT's, to 45% of their starting temperature, and then to 300 K in a few ps. VASP, in r²SCAN+rVV10 without spin, then relaxed each glass's atoms and volume at 0 K. Springs kept the hot anions from pairing. So fast a quench leaves more disorder than a real glass has, and the composition may really crystallise or unmix.", "cell": "Number 1 of 6. One cell's values scatter about the glass's.", "atoms_in_the_cell": {"Li": 10, "O": 58, "Si": 21, "Sr": 11}, "structure": {"method": "A learned potential's quench, last relaxed in r²SCAN+rVV10 by our DFT code.", "cubic_cell_side_angstrom": 11.125, "positions_angstrom": {"Li": [[1.27, 9.81, 2.43], [9.27, 6.56, 8.72], [7.84, 0.7, 8.34], [8.1, 0.52, 5.0], [4.66, 1.05, 0.04], [4.55, 10.85, 7.87], [7.58, 2.27, 10.5], [6.53, 7.68, 4.06], [8.23, 8.49, 7.26], [2.94, 9.86, 0.72]], "O": [[4.59, 9.54, 6.55], [9.0, 10.13, 7.98], [9.11, 6.69, 6.78], [7.71, 10.99, 1.65], [10.16, 0.57, 1.11], [5.13, 4.15, 8.59], [9.4, 4.79, 9.58], [6.91, 8.5, 5.86], [3.3, 5.73, 7.89], [8.22, 6.47, 0.26], [4.16, 1.82, 1.8], [5.58, 10.54, 0.26], [5.9, 7.43, 0.01], [4.16, 8.15, 9.23], [6.27, 0.06, 5.19], [3.49, 7.95, 0.71], [1.53, 7.93, 2.56], [7.1, 2.48, 8.36], [1.44, 1.7, 1.63], [9.21, 1.01, 3.56], [2.23, 8.06, 7.4], [1.43, 6.42, 0.4], [7.9, 9.07, 11.03], [6.65, 4.84, 5.97], [0.63, 10.03, 4.24], [1.35, 3.96, 4.55], [3.33, 5.94, 2.37], [0.96, 6.23, 8.93], [5.21, 9.07, 4.02], [4.7, 1.53, 8.18], [0.08, 3.45, 6.78], [1.69, 8.54, 9.86], [10.44, 7.7, 10.48], [5.71, 5.88, 3.56], [8.08, 6.2, 4.2], [6.93, 3.57, 3.68], [2.56, 1.79, 3.94], [5.58, 2.44, 10.58], [2.62, 3.66, 9.5], [0.18, 0.2, 7.02], [10.22, 5.14, 4.97], [7.91, 0.4, 10.2], [0.48, 1.45, 10.27], [9.61, 9.63, 2.79], [3.65, 6.61, 5.05], [7.72, 3.84, 0.34], [2.99, 10.74, 2.53], [1.14, 10.38, 0.58], [9.44, 10.12, 5.45], [2.91, 10.49, 8.63], [10.15, 7.76, 4.46], [1.13, 5.95, 6.31], [3.95, 4.08, 4.01], [10.11, 4.9, 1.0], [7.47, 7.39, 8.94], [8.93, 1.27, 6.56], [3.18, 2.82, 6.21], [4.04, 5.76, 10.39]], "Si": [[9.36, 6.52, 5.23], [2.79, 8.94, 8.71], [5.8, 9.63, 5.47], [4.08, 5.72, 3.84], [9.74, 11.01, 6.86], [0.8, 7.25, 10.22], [8.83, 4.91, 11.12], [5.61, 2.58, 8.99], [0.6, 0.75, 0.58], [9.19, 0.07, 2.31], [2.42, 7.05, 1.6], [1.9, 6.47, 7.6], [7.17, 10.56, 0.1], [0.43, 4.6, 5.74], [7.4, 7.58, 10.52], [2.81, 1.21, 2.42], [2.79, 3.2, 4.74], [6.9, 4.99, 4.38], [10.3, 9.4, 4.3], [3.71, 4.72, 9.13], [4.41, 7.33, 10.63]], "Sr": [[5.67, 3.82, 1.49], [10.16, 10.12, 10.0], [10.14, 7.09, 1.86], [2.02, 1.6, 8.13], [5.67, 2.44, 6.0], [5.51, 11.0, 2.74], [8.8, 3.82, 7.39], [2.8, 8.88, 4.84], [0.03, 1.5, 4.86], [5.63, 6.84, 7.16], [0.51, 3.91, 10.6]]}}, "density": {"method": "The volume that VASP's r²SCAN+rVV10 gave after the learned potential's quench.", "known_error": "It was 4% from the measured density (root mean square) in 45 oxide glasses and dense films.", "g_per_cm3": 3.08}, "thermal_conductivity": {"method": "Calculated by the harmonic theory of Allen and Feldman, in r²SCAN+rVV10 without spin, by our plane-wave PAW DFT code. That relaxed the cell's atoms again at its volume, to 0.003 eV/Å, and found its force constants by perturbation theory, at 500 eV and Γ. They were interpolated to 4×4×4 wavevectors, with the long-ranged forces of the Born charges. A mode's diffusivity sums its couplings to the others by the heat flux, and we gave that sum's delta function a Gaussian's standard deviation of 1.3 meV, which is four spacings of the lower half of the modes. The modes have Bose–Einstein statistics, and the structure is frozen at every temperature. Anharmonicity, the long free paths of sound waves, any electrons' heat and a film's interfaces are left out.", "known_error": "It usually reads low, and it failed its check on films. For about 55 bulk oxide glasses at room temperature, it gave a median 0.8 of the measured value, and 0.65 to 1.1 for eight in ten. About a quarter of those were measured as diffusivities, which we multiplied by our own heat capacities. For 19 oxide and nitride films the median was 0.8 too, but that range was 0.5 to 1.6, and it predicted the changes between one laboratory's films no better than assuming none. In–Zn and In–Ga–Zn oxides read 0.45 to 0.75, and no oxide of Hf or Zr could be checked. Other temperatures are nearly unchecked, and the cold values can be much lower still, as Si₃N₄'s was at 100 K.", "cautions": ["Some of these results are doubtful; see the notes after them."], "at_300_k_w_per_m_k": 0.67, "along_x_y_and_z_at_300_k_w_per_m_k": [0.728, 0.662, 0.619], "by_temperature_w_per_m_k": {"100 K": 0.363, "150 K": 0.483, "200 K": 0.567, "250 K": 0.626, "300 K": 0.67, "400 K": 0.728, "500 K": 0.764, "600 K": 0.787}, "notes_on_the_results": {"cautions": ["In this cell, some interpolated modes away from Γ are imaginary, and are left out."]}}, "dielectric_response": {"method": "Perturbation theory in r²SCAN+rVV10 by our DFT code, on a shifted 2×2×2 mesh, with the ions' part from the harmonic modes at Γ. One soft mode can dominate that part in a cell.", "known_error": "These weren't themselves checked against measurements. In 356 oxide cells both constants were a median 2% above those of a method in VASP, whose static constant erred by about 25% against measured oxides. That one was 1.6 to 1.8 times too high for five of nine films with much La or Zr, and only 0.4 to 0.6 of the four highest measured constants, those of Nb₂O₅, SrTa₂O₆, LaLuO₃ and a bismuth borate.", "electronic_dielectric_constant": 2.53, "static_dielectric_constant": 8.54, "mean_born_charges_e": {"Li": 1.01, "O": -1.71, "Si": 2.99, "Sr": 2.41}}, "run_times": ["r²SCAN+rVV10 relaxation, perturbation theory with a field and Allen–Feldman sums in our DFT code (100 atoms): 409 s on 16 vCPUs (AMD EPYC)."]}